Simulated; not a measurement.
{"formula": "YPd2In3", "space_group": "Immm", "property": "Bader charges", "method": {"name": "r²SCAN, with Bader's analysis of the density", "program": "our DFT code", "known_error": "In our tests on over 100 crystals, our DFT code's and VASP's mean charges of an element differed by 0.01 e in the median, and by about 0.3 e at most, in perchlorates, where our DFT code's match a calculation with all the electrons."}, "notes": ["Sites are numbered by element in the order of the structure's list, and are given only where an element's atoms differ by 0.05 e or more.", "A Bader charge is not an oxidation state: in a salt it's usually smaller, and in an alloy it also counts how the atoms share the space.", "Our own script averages the atoms' charges, and gives any maximum of the density on a bond between two like atoms of a non-metal or metalloid to those atoms.", "Electrons between the atoms, as in an electride, count as an atom's unless the density has a maximum there."], "values": {"mean_charges_e": {"Y": 1.73, "Pd": -1.1, "In": 0.16}, "charges_of_unlike_sites_e": {"Pd1": -1.27, "Pd2": -0.92, "In1": 0.27, "In2": 0.1}, "mean_basin_volumes_Å3": {"Y": 15.9, "Pd": 23.0, "In": 22.4}}, "structure": {"cell": {"a": 4.044, "b": 9.001, "c": 14.186}, "sites": [["Y", "4i", 0, 0, 0.3735], ["Pd", "4g", 0, 0.3484, 0], ["Pd", "4j", 0.5, 0, 0.2064], ["In", "4h", 0, 0.3459, 0.5], ["In", "8l", 0, 0.2055, 0.1728]], "relaxed_in": "r²SCAN", "starting_structure": "a calculated one from the Alexandria database"}, "ground_state": {"method": "r²SCAN", "program": "our DFT code", "energy_above_hull_meV_per_atom": 64, "magnetic_order": "none"}, "run_times": {"this_property": ["Our DFT code, r²SCAN single point with Bader charges (12 atoms, 400 k-points): 17 s on 16 vCPUs (AMD EPYC)."]}}